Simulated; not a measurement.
{"formula": "RbY(SeO3)Cl2", "space_group": "P-1", "property": "electronic permittivity and Born charges", "method": {"name": "HSE06 perturbation theory, with the ions held, on the structure from r²SCAN", "program": "dft", "known_error": "In our tests of HSE06 on 19 crystals without moments, the electronic permittivity was typically 2% from the measured one, and at worst 35% too low."}, "notes": ["The indices and the reflectance, at normal incidence, hold well below the gap and above the vibrations, and the polarisability is by Clausius and Mossotti's relation. A single permittivity is a mean over directions, and the single index and the reflectance follow from the mean electronic permittivity. The principal indices are listed lowest first, and the birefringence is their spread.", "Tensors have x along a and y in the plane of a and b, and a Born tensor is that of the atom at its site's listed position, with a row for each direction of the field. An element's sites are numbered in the structure's order.", "The structure's stability wasn't tested in HSE06.", "The remaining notes are on the crystal's structure and ground state.", "The gap in r²SCAN is typically 20 to 30% too narrow, by our tests."], "structure": {"cell": {"a": 6.585, "b": 6.991, "c": 8.833, "alpha": 80.98, "beta": 74.71, "gamma": 88.88}, "sites": [["Rb", "2i", 0.2349, 0.2188, 0.3847], ["Y", "2i", 0.1399, 0.7529, 0.9804], ["Se", "2i", 0.3689, 0.2601, 0.9117], ["Cl", "2i", 0.1048, 0.6875, 0.2889], ["Cl", "2i", 0.2438, 0.8293, 0.6654], ["O", "2i", 0.1829, 0.0765, 0.985], ["O", "2i", 0.1858, 0.4301, 0.9708], ["O", "2i", 0.4969, 0.7592, 0.9499]], "relaxed_in": "r²SCAN", "starting_structure": "a calculated one from the Materials Cloud three-dimensional crystals database, as copied in the data set Massive Atomic Diversity"}, "values": {"electronic_permittivity": 2.58, "refractive_index": 1.61, "principal_refractive_indices": [1.57, 1.6, 1.653], "birefringence": 0.083, "reflectance_below_the_gap": 0.054, "electronic_polarisability_Å3_per_formula_unit": 16.0, "electronic_permittivity_tensor": [[2.73, -0.01, 0.03], [-0.01, 2.55, -0.02], [0.03, -0.02, 2.47]], "born_charges_e": [{"site": "Rb", "mean": 1.24, "tensor": [[1.2, -0.08, -0.03], [-0.08, 1.14, -0.03], [-0.07, -0.05, 1.38]]}, {"site": "Y", "mean": 3.78, "tensor": [[4.1, -0.01, -0.09], [0.03, 3.98, -0.04], [0.19, -0.06, 3.27]]}, {"site": "Se", "mean": 2.6, "tensor": [[3.64, 0.02, 0.26], [-0.01, 2.79, -0.05], [0.08, 0, 1.37]]}, {"site": "Cl1", "mean": -1.16, "tensor": [[-0.94, 0.05, -0.02], [0.06, -0.89, 0], [-0.06, 0, -1.64]]}, {"site": "Cl2", "mean": -1.16, "tensor": [[-1.04, 0.04, -0.11], [0.02, -0.8, 0.12], [-0.03, 0.13, -1.66]]}, {"site": "O1", "mean": -1.83, "tensor": [[-2.1, -0.43, 0.52], [-0.74, -2.6, 0.48], [0.08, 0.05, -0.8]]}, {"site": "O2", "mean": -1.84, "tensor": [[-1.99, 0.46, 0.45], [0.71, -2.74, -0.46], [0.02, -0.03, -0.78]]}, {"site": "O3", "mean": -1.63, "tensor": [[-2.87, -0.05, -0.99], [0.01, -0.88, -0.02], [-0.21, -0.03, -1.14]]}]}, "ground_state": {"method": "r²SCAN", "program": "dft", "energy_above_hull_meV_per_atom": 0, "magnetic_order": "none"}, "run_times": {"this_property": ["HSE06 single point (16 atoms, 12 k-points): 14 s on 16 vCPUs (AMD EPYC).", "HSE06 DFPT permittivity and Born charges with their ground state (16 atoms, 12 k-points, further k-points of its own for the field's response): 1.9 min on 16 vCPUs (AMD EPYC).", "Together these used 33 vCPU-minutes."]}}